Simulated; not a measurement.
{"formula": "Pt6Cu5Al", "space_group": "Cmmm", "property": "electric field gradients and quadrupole couplings", "method": {"name": "r²SCAN", "program": "dft", "known_error": "These runs use's own PAW data, which differ from the ground state's."}, "notes": ["The gradients are for atoms at rest. Vzz is the tensor's principal value of largest size. A coupling is the size of eQVzz/h, for the isotope's tabulated quadrupole moment Q (Stone, IAEA, INDC(NDS)-0833, 2021). A site's number counts its element's sites in the structure's order.", "Spin–orbit coupling is left out, which can move the gradients at and beside Pt. In our tests it moved some heavy elements' by next to nothing, and Bi's in Bi₂Se₃ by over half."], "caution": "Some of these results are doubtful; see the notes after them.", "values": {"sites": {"Pt1": {"Vzz_1e21_V_per_m2": 11.3, "asymmetry": 0.81, "Vzz_axis": "along c"}, "Pt2": {"Vzz_1e21_V_per_m2": 8.51, "asymmetry": 0.43, "Vzz_axis": "at 61° to its shortest bond (to Cu)"}, "Cu1": {"Vzz_1e21_V_per_m2": null}, "Cu2": {"Vzz_1e21_V_per_m2": 0.48, "asymmetry": 0.9, "isotope": "63Cu", "quadrupole_coupling_size_MHz": 2.54, "highest_NQR_line_MHz": 1.43}, "Cu3": {"Vzz_1e21_V_per_m2": -0.63, "asymmetry": 0.11, "isotope": "63Cu", "quadrupole_coupling_size_MHz": 3.35, "highest_NQR_line_MHz": 1.68}, "Al": {"Vzz_1e21_V_per_m2": -1.03, "asymmetry": 0.73, "isotope": "27Al", "quadrupole_coupling_size_MHz": 3.65, "highest_NQR_line_MHz": 1.01}}}, "structure": {"cell": {"a": 3.95, "b": 11.824, "c": 6.958}, "sites": [["Pt", "4k", 0, 0, 0.2595], ["Pt", "8n", 0, 0.3339, 0.2491], ["Cu", "2b", 0.5, 0, 0], ["Cu", "4i", 0, 0.1636, 0], ["Cu", "4j", 0, 0.1718, 0.5], ["Al", "2c", 0.5, 0, 0.5]], "relaxed_in": "r²SCAN", "starting_structure": "a calculated one from the Alexandria database"}, "ground_state": {"method": "r²SCAN", "program": "dft", "energy_above_hull_meV_per_atom": 4, "magnetic_order": "none"}, "notes_on_the_results": {"notes": ["In 10²¹ V/m², Vzz comes out as −0.24 (asymmetry 0.06) at Cu1. That isn't given as a value, since it changes much with the k-points.", "By Löwdin's projections in the DFT code, Pt1's d orbitals hold 9.15 electrons, and dxy + dx²−y² − (dxz + dyz)/2 − dz² is −0.10, with z along the axis of Vzz; Pt2's d orbitals hold 9.16 electrons, and dxy + dx²−y² − (dxz + dyz)/2 − dz² is −0.10, with z along the axis of Vzz. These counts move charge from anions to cations, so they compare only between sites with like neighbours, and to about 0.03 electron. A positive imbalance makes Vzz more positive, but uneven p orbitals, which aren't counted, often outweigh it.", "The gradient at Pt1 and Pt2 is what is left of large parts that cancel.", "At Cu2, Cu3 and Al, a coarser mesh of k-points may change the gradient by up to a quarter, or by 0.04 × 10²¹ V/m² where it is small.", "We haven't compared a gradient at Pt1 and Pt2 with measurement, so the known error doesn't cover it.", "Where the asymmetry is near 1, Vzz's sign and axis say little."]}, "run_times": {"this_property": ["r²SCAN single point with electric field gradients (12 atoms, 1,152 k-points): 2.1 min on 4 vCPUs (Intel Xeon).", "r²SCAN single point with electric field gradients on a coarser k-mesh as a check (12 atoms, 540 k-points): 78 s on 4 vCPUs (Intel Xeon).", "r²SCAN single point (12 atoms, 540 k-points): 59 s on 4 vCPUs (AMD EPYC).", "Together these used 18 vCPU-minutes."]}}